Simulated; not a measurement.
{"formula": "La3MnGaS7", "space_group": "P6_3", "property": "electric field gradients and quadrupole couplings", "method": {"name": "r²SCAN", "program": "dft", "known_error": "In our tests on 74 crystals, none a known magnet or with a U, 83 quadrupole couplings lay typically 10% from the measured ones, but small ones can be far off, and in four salts with nearly degenerate d orbitals Fe's Mössbauer splittings were mostly 1.6 to 3 times too large."}, "notes": ["The gradients are for atoms at rest. Vzz is the tensor's principal value of largest size. A coupling is the size of eQVzz/h, for the isotope's tabulated quadrupole moment Q (Stone, IAEA, INDC(NDS)-0833, 2021). A site's number counts its element's sites in the structure's order.", "The gradients are those of the magnetic state, whose order, uneven filling of the orbitals or slight distortion can give a site a gradient or an asymmetry that the structure's symmetry forbids. Where it makes a site's atoms differ, the largest is given. An NQR line leaves out the hyperfine field of that order, which would split it.", "The remaining notes are on the crystal's structure and ground state.", "r²SCAN can choose the wrong magnetic order, or give one to a crystal that really has none."], "caution": "The crystal's structure or ground state is in some doubt; see the notes after the results.", "structure": {"cell": {"a": 10.266, "c": 6.068}, "sites": [["La", "6c", 0.1394, 0.3748, 0], ["Mn", "2a", 0, 0, 0.2186], ["Ga", "2b", "1/3", "2/3", 0.5814], ["S", "2b", "1/3", "2/3", 0.2131], ["S", "6c", 0.0883, 0.2334, 0.4602], ["S", "6c", 0.1003, 0.5823, 0.7291]], "relaxed_in": "r²SCAN", "starting_structure": "a measured one from the Crystallography Open Database"}, "values": {"sites": {"La": {"Vzz_1e21_V_per_m2": 10.5, "asymmetry": 0.78, "isotope": "139La", "quadrupole_coupling_size_MHz": 52.3, "highest_NQR_line_MHz": 10.5}, "Mn": {"Vzz_1e21_V_per_m2": -0.51, "asymmetry": 0.0, "isotope": "55Mn", "quadrupole_coupling_size_MHz": 4.04, "highest_NQR_line_MHz": 1.21}, "Ga": {"Vzz_1e21_V_per_m2": -1.19, "asymmetry": 0.0, "Vzz_axis": "along c (towards a neighbouring S)", "isotope": "69Ga", "quadrupole_coupling_size_MHz": 4.92, "highest_NQR_line_MHz": 2.46}, "S1": {"Vzz_1e21_V_per_m2": 7.76, "asymmetry": 0.0, "isotope": "33S", "quadrupole_coupling_size_MHz": 13.0, "highest_NQR_line_MHz": 6.51}, "S2": {"Vzz_1e21_V_per_m2": -2.62, "asymmetry": 0.32, "isotope": "33S", "quadrupole_coupling_size_MHz": 4.39, "highest_NQR_line_MHz": 2.23}, "S3": {"Vzz_1e21_V_per_m2": 7.7, "asymmetry": 0.06, "isotope": "33S", "quadrupole_coupling_size_MHz": 12.9, "highest_NQR_line_MHz": 6.47}}}, "ground_state": {"method": "r²SCAN", "program": "dft", "energy_above_hull_meV_per_atom": 0, "magnetic_order": "antiferromagnetic"}, "notes_on_the_results": {"notes": ["By Löwdin's projections, Ga's p orbital along the axis of Vzz holds 0.60 electrons, and the two across it 0.58 each on average. These counts move charge from anions to cations, so they compare only between sites with like neighbours, and to about 0.03 electron. In our tests an imbalance of under 0.2 electron followed the gradient poorly.", "The remaining notes are on the crystal's structure and ground state.", "Without a U, the gap in r²SCAN of a compound with moments on an open d shell can be several times too narrow."]}, "run_times": {"this_property": ["r²SCAN single point with electric field gradients (24 atoms, 96 k-points, spin-polarised): 46 s on 16 vCPUs (AMD EPYC).", "r²SCAN single point (24 atoms, 96 k-points, spin-polarised): 62 s on 16 vCPUs (AMD EPYC).", "Together these used 29 vCPU-minutes."]}}